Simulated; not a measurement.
{"formula": "La3AgIn2", "space_group": "P4/mmm", "property": "electric field gradients and quadrupole couplings", "method": {"name": "r²SCAN", "program": "dft", "known_error": "In our tests on 74 crystals, none a known magnet or with a U, 83 quadrupole couplings lay typically 10% from the measured ones, but small ones can be far off, and in four salts with nearly degenerate d orbitals Fe's Mössbauer splittings were mostly 1.6 to 3 times too large."}, "notes": ["The gradients are for atoms at rest. Vzz is the tensor's principal value of largest size. A coupling is the size of eQVzz/h, for the isotope's tabulated quadrupole moment Q (Stone, IAEA, INDC(NDS)-0833, 2021). A site's number counts its element's sites in the structure's order.", "Spin–orbit coupling is left out, which can move the gradients at and beside In. In our tests it moved some heavy elements' by next to nothing, and Bi's in Bi₂Se₃ by over half.", "The gradients are those of the magnetic state, whose order, uneven filling of the orbitals or slight distortion can give a site a gradient or an asymmetry that the structure's symmetry forbids. Where it makes a site's atoms differ, the largest is given. An NQR line leaves out the hyperfine field of that order, which would split it."], "caution": "Some of these results are doubtful; see the notes after them.", "structure": {"cell": {"a": 3.76, "c": 12.664}, "sites": [["La", "1a", 0, 0, 0], ["La", "2g", 0, 0, 0.3435], ["Ag", "1d", 0.5, 0.5, 0.5], ["In", "2h", 0.5, 0.5, 0.1747]], "relaxed_in": "r²SCAN", "starting_structure": "a calculated one from the Alexandria database"}, "values": {"sites": {"La1": {"Vzz_1e21_V_per_m2": -6.56, "asymmetry": 0.0, "isotope": "139La", "quadrupole_coupling_size_MHz": 32.7, "highest_NQR_line_MHz": 7.0}, "La2": {"Vzz_1e21_V_per_m2": -3.48, "asymmetry": 0.0, "isotope": "139La", "quadrupole_coupling_size_MHz": 17.3, "highest_NQR_line_MHz": 3.71}, "Ag": {"Vzz_1e21_V_per_m2": 2.53, "asymmetry": 0.0}, "In": {"Vzz_1e21_V_per_m2": -10.7, "asymmetry": 0.0, "Vzz_axis": "along c", "isotope": "115In", "quadrupole_coupling_size_MHz": 201, "highest_NQR_line_MHz": 33.4}}}, "ground_state": {"method": "r²SCAN", "program": "dft", "energy_above_hull_meV_per_atom": 19, "magnetic_order": "ferromagnetic", "kind_of_order_is_decided_in_this_method": false}, "notes_on_the_results": {"notes": ["By Löwdin's projections, In's p orbital along the axis of Vzz holds 0.84 electrons, and the two across it 0.68 each on average. These counts move charge from anions to cations, so they compare only between sites with like neighbours, and to about 0.03 electron. In our tests an imbalance of under 0.2 electron followed the gradient poorly.", "At La1, La2 and Ag, a coarser mesh of k-points may change the gradient by up to a quarter, or by 0.04 × 10²¹ V/m² where it is small.", "The remaining notes are on the crystal's structure and ground state.", "The magnetic order is undecided, since a rougher run with opposed spins, which are slight within the atomic spheres, ended near or below parallel spins and wasn't followed up. DFT often gives a metal weak moments that the real one lacks, so this one's may not be real."]}, "run_times": {"this_property": ["r²SCAN single point with electric field gradients, 2 runs (6 atoms, spin-polarised): 40 s (1,152 k-points) and 56 s (2,312 k-points) on 16 vCPUs (AMD EPYC).", "r²SCAN single point (6 atoms, 484 k-points, spin-polarised): 71 s on 4 vCPUs (AMD EPYC).", "Together these used 30 vCPU-minutes."]}}